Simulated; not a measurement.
{"formula": "BaLaMnTe4", "space_group": "P2_1/m", "property": "magnetic ordering temperature, exchange couplings and magnons", "method": {"name": "r²SCAN linear response, with a classical Monte Carlo", "program": "The DFT code and UppASD 6.0.2", "known_error": "On insulators it came within a fifth of the measured ordering temperature for 10 of 16 in our first test, but within a quarter for only 3 of 11 in a second, where it gave 0.5 to 5 times the measured one."}, "notes": ["These values belong to the calculated collinear order, which may well not be the real one, and another order would have others.", "The spins are turned slightly, with all the electrons free to relax, and the energy is mapped on E = −Σ J e·e over pairs of unit vectors, so a positive J favours parallel spins.", "The response is on a k-mesh of 27 points, with 292 empty bands and a smearing of 0.05 eV.", "The model leaves out anisotropy, which can hold a collinear order against a small gain.", "The Curie–Weiss temperature is much rougher than an ordering temperature, and can have the wrong sign where couplings compete.", "A coupling's neighbours are the number of such pairs that an atom of its first site has, on average.", "With the same couplings, quantum spins S would have mean-field and Curie–Weiss temperatures (S + 1)/S times as large as these classical ones.", "For Cr, Mn, Fe and Ni, r²SCAN's couplings are about 1.1 to 1.7 times too strong (judging by Alaei et al., arXiv:2504.15764). Classical spins order too low, which partly hides that in the temperature.", "The values leave out spin–orbit coupling.", "The remaining notes are on the crystal's structure and ground state.", "The ground state leaves out spin–orbit coupling, which may narrow or close its gap.", "Without a U, the gap in r²SCAN+rVV10 of a compound with moments on an open d shell can be several times too narrow.", "r²SCAN+rVV10 can choose the wrong magnetic order, or give one to a crystal that really has none."], "caution": "Some of these results are doubtful; see the notes after them.", "values": {"neel_temperature_K": null, "mean_field_temperature_K": null, "curie_weiss_temperature_K": -197, "model_keeps_the_order": false, "magnon_bandwidth_meV": null, "mean_spins_with_what_they_induce_μB": {"Mn": 4.85}, "chief_couplings": [{"pair": "Mn–Mn", "distance_Å": 5.46, "neighbours": 2, "spins": "half opposed", "J_meV": -9.2}, {"pair": "Mn–Mn", "distance_Å": 6.59, "neighbours": 2, "spins": "opposed", "J_meV": -12.1}, {"pair": "Mn–Mn", "distance_Å": 6.93, "neighbours": 2, "spins": "half opposed", "J_meV": -0.16}, {"pair": "Mn–Mn", "distance_Å": 7.04, "neighbours": 2, "spins": "half opposed", "J_meV": -0.38}, {"pair": "Mn–Mn", "distance_Å": 7.85, "neighbours": 2, "spins": "opposed", "J_meV": -3.0}, {"pair": "Mn–Mn", "distance_Å": 8.76, "neighbours": 2, "spins": "half opposed", "J_meV": -0.6}, {"pair": "Mn–Mn", "distance_Å": 13.19, "neighbours": 2, "spins": "parallel", "J_meV": -1.5}]}, "structure": {"cell": {"a": 7.85, "b": 6.594, "c": 9.622, "beta": 107.51}, "sites": [["Ba", "2e", 0.2447, 0.25, 0.4378], ["La", "2e", 0.2385, 0.25, 0.9376], ["Mn", "2e", 0.7565, 0.25, 0.8172], ["Te", "2e", 0.9265, 0.25, 0.0993], ["Te", "2e", 0.9298, 0.25, 0.6217], ["Te", "4f", 0.4819, 0.5091, 0.7669]], "relaxed_in": "r²SCAN+rVV10", "starting_structure": "a calculated one from the Alexandria database"}, "ground_state": {"method": "r²SCAN+rVV10", "program": "dft", "energy_above_hull_meV_per_atom": 39, "magnetic_order": "antiferromagnetic"}, "notes_on_the_results": {"notes": ["With all its spins parallel, the crystal lies 84 meV per spin above this order in r²SCAN+rVV10, which is far more than in the model. So its spins don't follow the model, and none of these values can be relied on.", "In this calculation it is an insulator.", "All of one atom's couplings add up to: Mn +30.8 meV. In such a sum each counts as positive where it favours this order. The model fades them out between 7 and 14 Å, and each sum is of the faded ones, though the chief couplings are given whole. Pairs that the crystal's symmetry relates have different couplings in this order, which no Heisenberg model on a rigid lattice would give. One cause may be that the order strains the cell, so that the pairs' lengths differ from those listed by up to 0.03 Å. The couplings are therefore averaged, and then add up to: Mn +29.8 meV. In the model, parallel spins lie 40 meV per spin above this order, with the structure held.", "Cooled in UppASD, the model ends in a spiral or canted state, 0.92 meV per spin below this order. That gain is 5.8% of the cooled state's energy. In that state the Mn–Mn pairs at 5.46 Å that are parallel in this order have a mean cosine of −0.17, and the Mn–Mn pairs at 5.46 Å that are opposed in this order have a mean cosine of −0.17. That is for the averaged couplings. With those that were calculated, a small turn lowers this order's energy.", "In a classical Monte Carlo (UppASD) the cooled state orders at 45 K, against 119 K in mean field. Since that state isn't the collinear order that was calculated, neither of its temperatures is given as a value. Couplings from small turns may not hold so far from the calculated order, so they suggest only that turning some spins would lower it. In one direction its order has next to no stiffness, since its layers or chains are hardly coupled or since couplings cancel, and a lone layer or chain of such spins never quite orders. So the Monte Carlo's figure is only an estimate: the temperature at which the order spreads across the finite sample that was simulated, or across one of its layers. Whether and where the real crystal orders would depend on its anisotropy and on quantum fluctuations, which are left out.", "The remaining notes are on the crystal's structure and ground state.", "In its magnetic order, a distortion shifts atoms by up to 0.02 Å, which is averaged out in the structure that is given."]}, "run_times": {"this_property": ["r²SCAN single point (28 atoms, 3×3×3 k-mesh, spin-polarised, light settings): 19 s on 16 vCPUs (AMD EPYC).", "r²SCAN single point with exchange couplings (28 atoms, 3×3×3 k-mesh, spin-polarised): 7.4 min on 32 vCPUs (AMD EPYC).", "UppASD, classical Heisenberg Monte Carlo temperature scan with the model's ground state (4 spins and 92 couplings per cell, supercells of some thousands of spins): 79 s on 16 vCPUs (Intel Xeon).", "Together these used 4.4 vCPU-hours."]}}